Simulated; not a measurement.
{"property": "how strain changes a point defect's energies", "host": "B2 RuAl", "formula": "RuAl", "defect": "Co on a site of Al", "symbol": "Co_Al", "method": "Plane-wave PAW DFT, in a supercell of 128 sites with 6×6×6 k-points, Methfessel–Paxton smearing of 0.2 eV and the defect's own symmetry, at 0 K and without vibrations, dispersion or spin–orbit coupling. It started on that site and was rattled and relaxed, and no other site was searched. PBEsol relaxed the atoms to 0.005 eV/Å without strain, and to 0.01 at each strain of the series. r²SCAN and RPBE each moved the atoms again, without strain. Each method has its own lattice and elastic constants, and its cutoff's middle is 390 eV in PBEsol, 570 eV in r²SCAN and 390 eV in RPBE. Each relaxed cell was searched for lower electronic states of that symmetry. A strained one starts from the unstrained structure and magnetic order, so another form may come lower under strain. Dipoles come from the stress less the perfect supercell's, averaged over the defect's own symmetry.", "known_error": "On about 4×4×4 k-points the main method (PBEsol, or RPBE in Fe, Co and Ni) missed 63 measured volumes of solutes and vacancies in elemental metals by just over 25% of their mean size on average, with every clear sign right, which narrowly fails a mark that was set beforehand. It was worst in iron and for both vacancies that were checked, whose contractions came out about twice the measured ones. No compound was checked. The series' departures from straight lines depend on the k-mesh, and are unsure.", "definitions": "Strain and stress are positive in tension. The conventional cell's a lies along x and its b in the plane of x and y, and tensors are listed as xx, yy, zz, yz, xz and xy. The elastic dipole is minus the formation energy's slope in the strain, with the atoms' chemical potentials fixed. The relaxation volume is that energy's slope in the pressure, where 1 Å³ is 6.24 meV/GPa. It's the crystal's change of volume at a fixed number of sites. An atom's listed neighbours are only its nearest, and may leave out bonds that are over about a tenth longer. Under biaxial strain the crystal is a film on the named plane with a free face, and under uniaxial stress a bar along the named direction with free sides, both by linear elasticity.", "notes": [], "host_crystal": {"space_group": "Pm-3m", "a_b_c_Å": {"PBEsol": [2.976, 2.976, 2.976], "r²SCAN": [2.983, 2.983, 2.983], "RPBE": [3.021, 3.021, 3.021]}, "volume_per_atom_Å3": {"PBEsol": 13.18, "r²SCAN": 13.27, "RPBE": 13.79}, "bulk_modulus_GPa": {"PBEsol": 219, "r²SCAN": 221, "RPBE": 194}, "elastic_constants_in_PBEsol_GPa": {"C11": 337, "C12": 160, "C44": 136}}, "structure_in_PBEsol": {"point_group_within_0.04_Å": "m-3m", "in_words": "One Co has 8 Ru at 2.54 Å, and lies on a site of Al, which in the perfect crystal has 8 neighbours at a mean 2.58 Å. The largest moments, in μB, are 1.36 on Co.", "nearest_atoms_Å": ["Co 0.00 0.00 0.00", "Ru -1.47 -1.47 -1.47", "Ru -1.47 -1.47 1.47", "Ru 1.47 -1.47 -1.47", "Ru 1.47 -1.47 1.47", "Ru -1.47 1.47 -1.47", "Ru 1.47 1.47 -1.47", "Ru -1.47 1.47 1.47", "Ru 1.47 1.47 1.47"]}, "change_in_the_cell's_moment_μB": {"PBEsol": 1.9, "r²SCAN": 4.2, "RPBE": 2.9}, "guest's_moment_μB": {"PBEsol": 1.4, "r²SCAN": 2.2, "RPBE": 1.8}, "Bader_charges_and_volumes_in_PBEsol": "Co +0.16 e and 10.5 Å³; the perfect host's Al +1.95 e and 5.3 Å³; the perfect host's Ru -1.95 e and 21.1 Å³", "elastic_dipole_eV": {"PBEsol": [-3.1, -3.1, -3.1, 0.0, 0.0, 0.0], "r²SCAN": [-1.5, -1.5, -1.5, 0.0, 0.0, 0.0], "RPBE": [-2.0, -2.0, -2.0, 0.0, 0.0, 0.0]}, "relaxation_volume_Å3": {"PBEsol": -2.3, "r²SCAN": -1.1, "RPBE": -1.6}, "slopes_of_the_formation_energy": {"meV_per_%_of_biaxial_strain": {"(0 0 1)": {"PBEsol": 33, "r²SCAN": 16, "RPBE": 21}}, "meV_per_%_of_strain_under_uniaxial_stress": {"[1 0 0]": {"PBEsol": 11, "r²SCAN": 5, "RPBE": 7}}}, "agreement_of_the_methods": "Each of the defect's volumes and slopes has 3 methods. Of the 3 that aren't close to zero, they agree on every sign, and their range is a median 52% of the largest size.", "series_in_PBEsol": {"hydrostatic_pressure": {"volume_change_%": [-1.5, 0.0, 1.5], "pressure_GPa": [3.41, 0.0, -3.17], "defect": {"change_in_formation_energy_meV": [-47, 0, 46], "mean_distance_from_Co_to_its_8_nearest_Ru_Å": [2.526, 2.539, 2.551]}}, "biaxial_strain_on_(0 0 1)": {"strain_%": [-2.0, -1.0, 0.0, 1.0, 2.0], "stress_GPa": [-7.35, -3.56, 0.0, 3.35, 6.53], "volume_change_per_unit_strain": 1.05, "defect": {"change_in_formation_energy_meV": [-77, -36, 0, 30, 58], "mean_distance_from_Co_to_its_8_nearest_Ru_Å": [2.523, 2.531, 2.539, 2.547, 2.556]}}, "uniaxial_stress_along_[1 0 0]": {"strain_%": [-1.0, 0.0, 1.0], "stress_GPa": [-2.4, 0.0, 2.28], "volume_change_per_unit_strain": 0.36, "defect": {"change_in_formation_energy_meV": [-12, 0, 10], "mean_distance_from_Co_to_its_8_nearest_Ru_Å": [2.536, 2.539, 2.541]}}}, "run_times": ["PBEsol relaxation, in the DFT code (128 atoms): 81 s on 32 vCPUs (AMD EPYC).", "PBEsol relaxation and search for lower states of the perfect supercell, in the DFT code (128 atoms): 69 s on 32 vCPUs (AMD EPYC).", "PBEsol relaxation and search for lower states, in the DFT code (128 atoms): 222 s on 32 vCPUs (AMD EPYC).", "PBEsol relaxations and searches for lower states under strain of the perfect supercell, in the DFT code, 3 runs (128 atoms): 167 to 805 s each on 32 vCPUs (AMD EPYC).", "PBEsol relaxations and searches for lower states under strain, in the DFT code, 3 runs (128 atoms): 314 to 1,363 s each on 32 vCPUs (AMD EPYC).", "r²SCAN relaxation and search for lower states of the perfect supercell, in the DFT code (128 atoms): 201 s on 32 vCPUs (AMD EPYC).", "r²SCAN relaxation and search for lower states, in the DFT code (128 atoms): 253 s on 32 vCPUs (AMD EPYC).", "RPBE relaxation and search for lower states of the perfect supercell, in the DFT code (128 atoms): 80 s on 32 vCPUs (AMD EPYC).", "RPBE relaxation and search for lower states, in the DFT code (128 atoms): 142 s on 32 vCPUs (AMD EPYC)."]}